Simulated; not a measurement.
{"material": "amorphous Sc₀.₉Mg₀.₁O₁.₄₅ on monolayer MoTe₂", "family": "amorphous insulators on monolayer channels", "design": {"channel": "MoTe2", "host": "Sc", "guest": "Mg", "share": 0.1, "nitrogen": 0}, "what": "one periodic stack of amorphous Sc₀.₉Mg₀.₁O₁.₄₅ and monolayer MoTe₂, with two interfaces", "formula": "Mg6Mo12Sc54H8O91Te24", "method": "A stack is periodic, with one perfect trigonal prismatic sheet of 12 formula units between the two faces of a film of the insulator. The film was melted and quenched alone by the learned potential PET-MAD, with every mass set to 25 u, and four hydrogens on each face, which extra anions balance (two H₂O in an oxide). Restraints kept it within 21 Å, the anions apart, and each hydrogen on an anion near its face. That potential, with D3's dispersion, laid the sheet on the film and set the stack's height. Then r²SCAN+rVV10 relaxed its atoms for up to about eight steps at Γ, and r²SCAN at one other k-point lined up the sheet and the film's middle by the potentials at their atoms. The insulator's edges are medians over 6 cells of the glass alone, which PET-MAD quenched and r²SCAN relaxed. They are from PBE0 with 1/ε∞ of exact exchange, in one snapshot of PET-MAD's zero-point and 300 K vibrations. The sheet is cut from the 2H crystal, as r²SCAN+rVV10 relaxes that. Its edges are the free sheet's in HSE06, each moved as spin–orbit coupling moves r²SCAN's. The code is our DFT code, but for the crystal, the spin–orbit shifts and the glass's ε∞, which are VASP's.", "check_against_measurements": {"summary": "This method failed its check, against 20 barriers for holes by photoemission on MoS₂ and WS₂ of one or more layers. A change of insulator was 1.31 eV off (root mean square), where 0.5 was allowed and predicting no change gives 1.28. The values were 1.0 eV off, and the worst, one each of TiO₂ and ZnO, 2.5 eV. Three changes of channel on silica were 0.95 eV off, against 0.57. Six conduction edges by internal photoemission were from 0.4 eV too low to 1.4 eV too high. These figures are from before hydrogen was tethered to the anions in the melt. The channel's gap, which the barrier for electrons subtracts, is unchecked, as are the density, the permittivity and the bonds.", "properties": {}}, "caveats": ["The barriers rest on the dipoles of the film's faces, which the potential and the assumed amount of hydrogen set, and the standard errors leave that out. The potential feels no long-range field, and nothing keeps a film unpolarised. So a stack's barriers are for the film's middle, between faces whose own can differ by 2 eV. An insulator that is grown on a sheet may meet it quite differently, and its screening of the sheet's gap isn't included.", "A stack has a gap if r²SCAN gives it over 0.3 eV at its one k-point. The others are averaged in, and the mean is unsound if they are the majority.", "By our own rule, a cell is partly crystallised if its cations' strongest Bragg peak is over half a perfect crystal's. Glassy ones have 0.15 to 0.4 of it, and some lie between.", "The hybrid's gaps of these glasses can miss those of real films by about 2 eV either way. Silica's is 9.9 eV against a measured 8.9 (Afanas'ev and Stesmans, 2000).", "The quick quench leaves defects in some films, such as molecules of water, or silicon with under four anions."], "this_stack": {"electron_barrier_ev": 2.842, "hole_barrier_ev": 1.749, "r2scan_gap_at_one_k_point_ev": 1.509}, "mean_of_all_stacks": {"electron_barrier_ev": 2.63, "hole_barrier_ev": 1.961, "percent_with_a_gap": 100.0}, "partly_crystallised": false, "strongest_bragg_peak_of_the_cations": 0.3, "closest_pair_across_without_hydrogen": {"atoms": "Te–Sc", "angstrom": 3.11}, "hydrogens_on_no_anion": 0, "oxygens_with_two_or_more_hydrogens": 0, "quench_ps": 13.8, "structure_from_learned_potential": {"lattice_angstrom": [[12.271, 0.0, 0.0], [-6.135, 10.627, 0.0], [0.0, 0.0, 24.151]], "sites_fractional": [["Mo", 0.1518, 0.6379, 0.0838], ["Te", 0.8171, 0.302, 0.0092], ["Te", 0.818, 0.3033, 0.1553], ["Mo", 0.3212, 0.9718, 0.085], ["Te", 0.9864, 0.6376, 0.0083], ["Te", 0.984, 0.636, 0.158], ["Mo", 0.1523, 0.1403, 0.0843], ["Te", 0.8206, 0.8042, 0.0078], ["Te", 0.8182, 0.8051, 0.1573], ["Mo", 0.3183, 0.473, 0.0836], ["Te", 0.9882, 0.1399, 0.008], ["Te", 0.9849, 0.1383, 0.1577], ["Mo", 0.4859, 0.8045, 0.0835], ["Te", 0.1518, 0.4723, 0.0087], ["Te", 0.1513, 0.4712, 0.1581], ["Mo", 0.4869, 0.3057, 0.0836], ["Te", 0.153, 0.9711, 0.013], ["Te", 0.1515, 0.9709, 0.1582], ["Mo", 0.6535, 0.6389, 0.0825], ["Te", 0.3197, 0.3076, 0.0102], ["Te", 0.3205, 0.307, 0.1578], ["Mo", 0.8211, 0.9723, 0.0823], ["Te", 0.4848, 0.6378, 0.0086], ["Te", 0.4871, 0.6386, 0.1571], ["Mo", 0.6501, 0.136, 0.083], ["Te", 0.3192, 0.8055, 0.0098], ["Te", 0.3198, 0.8039, 0.1582], ["Mo", 0.8192, 0.4715, 0.0823], ["Te", 0.4832, 0.1376, 0.0092], ["Te", 0.4875, 0.1398, 0.1586], ["Mo", 0.9833, 0.802, 0.0839], ["Te", 0.6526, 0.4712, 0.0077], ["Te", 0.654, 0.4729, 0.1569], ["Mo", 0.9864, 0.3046, 0.0828], ["Te", 0.6516, 0.9699, 0.0093], ["Te", 0.6538, 0.9711, 0.1574], ["Sc", 0.694, 0.4654, 0.3754], ["O", 0.8291, 0.1171, 0.8761], ["O", 0.9422, 0.3097, 0.7985], ["Mg", 0.842, 0.7057, 0.747], ["O", 0.24, 0.8009, 0.5591], ["O", 0.5015, 0.4038, 0.3915], ["Sc", 0.6494, 0.8511, 0.4483], ["O", 0.8433, 0.3409, 0.2826], ["O", 0.6207, 0.3041, 0.3348], ["O", 0.9232, 0.1494, 0.5236], ["Sc", 0.6771, 0.1794, 0.3193], ["O", 0.7113, 0.8379, 0.864], ["O", 0.2799, 0.0586, 0.4042], ["Sc", 0.2689, 0.6094, 0.3798], ["Sc", 0.9793, 0.4707, 0.6296], ["Sc", 0.797, 0.2584, 0.8555], ["O", 0.6646, 0.4272, 0.5816], ["Sc", 0.867, 0.5434, 0.856], ["O", 0.5111, 0.8602, 0.8385], ["O", 0.3858, 0.3661, 0.785], ["Sc", 0.1449, 0.9549, 0.8875], ["O", 0.7548, 0.0213, 0.6277], ["Sc", 0.2849, 0.0816, 0.4908], ["O", 0.8278, 0.7425, 0.6708], ["O", 0.5075, 0.2881, 0.6769], ["O", 0.3187, 0.2577, 0.4773], ["Sc", 0.9479, 0.0153, 0.4917], ["O", 0.7529, 0.6112, 0.8218], ["Sc", 0.803, 0.9011, 0.6771], ["O", 0.3162, 0.9458, 0.6686], ["Sc", 0.9928, 0.2484, 0.7053], ["O", 0.6454, 0.77, 0.6289], ["O", 0.8592, 0.7581, 0.4368], ["Sc", 0.4007, 0.5747, 0.4956], ["O", 0.5244, 0.2268, 0.4595], ["O", 0.2162, 0.6415, 0.8843], ["O", 0.7564, 0.3791, 0.8123], ["O", 0.0026, 0.5703, 0.8053], ["Sc", 0.4184, 0.9947, 0.5909], ["Sc", 0.621, 0.8046, 0.7905], ["O", 0.193, 0.3592, 0.7087], ["O", 0.8165, 0.4764, 0.6813], ["O", 0.0399, 0.3888, 0.4264], ["O", 0.6929, 0.8261, 0.3682], ["O", 0.599, 0.1001, 0.877], ["Mg", 0.1891, 0.8814, 0.3879], ["O", 0.5686, 0.6567, 0.4487], ["O", 0.2208, 0.5178, 0.7958], ["O", 0.6895, 0.6093, 0.3395], ["O", 0.2156, 0.4125, 0.5164], ["Sc", 0.7793, 0.4106, 0.5144], ["O", 0.2667, 0.1396, 0.7163], ["O", 0.4887, 0.6182, 0.843], ["Sc", 0.9462, 0.4048, 0.3559], ["Sc", 0.226, 0.5458, 0.7129], ["O", 0.8234, 0.344, 0.5857], ["O", 0.1299, 0.7979, 0.4616], ["Sc", 0.1846, 0.0904, 0.6067], ["Sc", 0.5656, 0.526, 0.7978], ["O", 0.4968, 0.4983, 0.5319], ["O", 0.6265, 0.664, 0.7468], ["Sc", 0.514, 0.6481, 0.6766], ["O", 0.294, 0.7988, 0.3811], ["Sc", 0.4282, 0.114, 0.7092], ["O", 0.018, 0.7822, 0.3523], ["Sc", 0.5192, 0.5927, 0.3725], ["Sc", 0.7933, 0.0134, 0.3472], ["O", 0.4235, 0.6985, 0.7388], ["O", 0.9652, 0.0731, 0.6936], ["O", 0.1244, 0.5157, 0.3224], ["O", 0.5132, 0.0083, 0.7421], ["Mg", 0.4902, 0.4014, 0.6], ["O", 0.2521, 0.6291, 0.4637], ["O", 0.8859, 0.8755, 0.7731], ["Sc", 0.8285, 0.7795, 0.3586], ["O", 0.7704, 0.2557, 0.4785], ["Sc", 0.879, 0.4118, 0.7498], ["Sc", 0.8154, 0.6114, 0.625], ["Sc", 0.0464, 0.7295, 0.5391], ["O", 0.6311, 0.0395, 0.5409], ["O", 0.4452, 0.7373, 0.5336], ["Sc", 0.1244, 0.8031, 0.6695], ["Sc", 0.3153, 0.8171, 0.4755], ["Sc", 0.6125, 0.8739, 0.5775], ["O", 0.0368, 0.4538, 0.7034], ["O", 0.8309, 0.2056, 0.3642], ["O", 0.2931, 0.8025, 0.7834], ["O", 0.3276, 0.5583, 0.6378], ["O", 0.125, 0.3302, 0.8746], ["Sc", 0.8668, 0.8288, 0.853], ["Sc", 0.3028, 0.6943, 0.598], ["O", 0.4655, 0.857, 0.6292], ["O", 0.6459, 0.9999, 0.3074], ["O", 0.0878, 0.9435, 0.6545], ["Mg", 0.665, 0.9685, 0.8842], ["Sc", 0.1206, 0.771, 0.8084], ["O", 0.0447, 0.1555, 0.4343], ["O", 0.9132, 0.9559, 0.3165], ["Sc", 0.8984, 0.2075, 0.446], ["O", 0.2814, 0.2878, 0.6147], ["O", 0.6929, 0.9286, 0.7307], ["Mg", 0.9604, 0.6645, 0.4272], ["Sc", 0.352, 0.6901, 0.823], ["O", 0.1035, 0.0255, 0.5284], ["O", 0.5108, 0.0705, 0.3641], ["Sc", 0.6657, 0.0621, 0.6922], ["Sc", 0.6729, 0.3163, 0.6449], ["Sc", 0.7306, 0.6743, 0.4984], ["Sc", 0.5828, 0.0906, 0.4716], ["O", 0.2739, 0.9013, 0.8776], ["Sc", 0.4551, 0.1951, 0.3822], ["O", 0.1091, 0.1657, 0.792], ["O", 0.4272, 0.1295, 0.794], ["Mg", 0.2149, 0.3548, 0.7986], ["O", 0.0042, 0.2896, 0.6229], ["O", 0.2235, 0.6962, 0.674], ["Sc", 0.507, 0.3833, 0.4734], ["Sc", 0.3875, 0.8405, 0.7082], ["O", 0.9921, 0.7568, 0.8702], ["O", 0.9651, 0.555, 0.499], ["O", 0.3318, 0.4891, 0.4112], ["Sc", 0.2905, 0.1643, 0.8035], ["O", 0.7979, 0.2402, 0.7012], ["Sc", 0.2045, 0.3119, 0.4475], ["O", 0.4973, 0.4865, 0.6684], ["Sc", 0.0989, 0.4943, 0.4968], ["O", 0.7998, 0.0193, 0.431], ["O", 0.7044, 0.4967, 0.464], ["Sc", 0.0024, 0.1494, 0.86], ["O", 0.5225, 0.9069, 0.4363], ["O", 0.2715, 0.15, 0.8892], ["O", 0.5674, 0.1225, 0.6403], ["O", 0.1298, 0.5267, 0.5789], ["O", 0.1556, 0.9706, 0.8053], ["O", 0.864, 0.6937, 0.5488], ["O", 0.912, 0.4196, 0.8968], ["O", 0.4354, 0.6953, 0.3454], ["O", 0.3357, 0.1, 0.5754], ["Sc", 0.8186, 0.1725, 0.5775], ["O", 0.9932, 0.9885, 0.8907], ["O", 0.4027, 0.9964, 0.5008], ["Sc", 0.4282, 0.9776, 0.8261], ["O", 0.8822, 0.514, 0.3789], ["O", 0.7455, 0.8528, 0.5162], ["O", 0.0321, 0.766, 0.739], ["Sc", 0.0623, 0.0027, 0.7372], ["O", 0.0024, 0.6543, 0.6181], ["Sc", 0.35, 0.3264, 0.6972], ["Sc", 0.0744, 0.4588, 0.8538], ["Sc", 0.1909, 0.3871, 0.6029], ["Sc", 0.4811, 0.8896, 0.3559], ["H", 0.0187, 0.7316, 0.322], ["H", 0.0018, 0.0029, 0.3087], ["H", 0.1368, 0.522, 0.2829], ["H", 0.8291, 0.3991, 0.2615], ["H", 0.5652, 0.1281, 0.9062], ["H", 0.5412, 0.665, 0.8742], ["H", 0.2759, 0.2144, 0.9134], ["H", 0.2221, 0.7153, 0.902]]}, "structure_after_r2scan": {"lattice_angstrom": [[12.271, 0.0, 0.0], [-6.135, 10.627, 0.0], [0.0, 0.0, 24.151]], "sites_fractional": [["Mo", 0.0969, 0.607, 0.0874], ["Te", 0.7648, 0.2723, 0.0113], ["Te", 0.7626, 0.2698, 0.1589], ["Mo", 0.2701, 0.9414, 0.0886], ["Te", 0.9324, 0.6066, 0.0113], ["Te", 0.9302, 0.6041, 0.1625], ["Mo", 0.0974, 0.1086, 0.0879], ["Te", 0.7669, 0.7717, 0.0123], ["Te", 0.7644, 0.7731, 0.1612], ["Mo", 0.2673, 0.4431, 0.0875], ["Te", 0.9352, 0.1085, 0.0106], ["Te", 0.9307, 0.1069, 0.1621], ["Mo", 0.432, 0.7699, 0.0865], ["Te", 0.0995, 0.4416, 0.0123], ["Te", 0.097, 0.4388, 0.161], ["Mo", 0.4321, 0.2715, 0.0872], ["Te", 0.1003, 0.9393, 0.0167], ["Te", 0.0987, 0.9396, 0.1616], ["Mo", 0.5971, 0.6068, 0.0865], ["Te", 0.2654, 0.2758, 0.0144], ["Te", 0.2663, 0.2747, 0.1619], ["Mo", 0.7696, 0.9414, 0.0858], ["Te", 0.431, 0.6054, 0.0109], ["Te", 0.4331, 0.607, 0.1625], ["Mo", 0.5964, 0.105, 0.0856], ["Te", 0.2653, 0.7738, 0.0135], ["Te", 0.267, 0.772, 0.162], ["Mo", 0.7669, 0.4404, 0.086], ["Te", 0.4307, 0.1058, 0.0116], ["Te", 0.4355, 0.1078, 0.1627], ["Mo", 0.9301, 0.769, 0.0878], ["Te", 0.5981, 0.4392, 0.0122], ["Te", 0.5998, 0.4404, 0.1608], ["Mo", 0.9316, 0.2713, 0.086], ["Te", 0.5993, 0.9382, 0.0122], ["Te", 0.6001, 0.9392, 0.1599], ["Sc", 0.7007, 0.4721, 0.3762], ["O", 0.833, 0.1166, 0.8713], ["O", 0.9522, 0.3216, 0.7977], ["Mg", 0.8438, 0.7183, 0.7507], ["O", 0.2562, 0.8138, 0.5599], ["O", 0.5203, 0.4147, 0.4015], ["Sc", 0.6793, 0.8823, 0.4536], ["O", 0.8389, 0.3529, 0.2823], ["O", 0.6149, 0.3055, 0.3348], ["O", 0.9553, 0.1622, 0.5182], ["Sc", 0.6879, 0.1908, 0.3247], ["O", 0.7164, 0.8372, 0.8733], ["O", 0.3047, 0.0617, 0.4052], ["Sc", 0.2808, 0.6149, 0.3783], ["Sc", 0.982, 0.4692, 0.6249], ["Sc", 0.8062, 0.264, 0.8534], ["O", 0.6424, 0.4053, 0.5673], ["Sc", 0.8743, 0.5469, 0.8544], ["O", 0.5333, 0.8725, 0.832], ["O", 0.3893, 0.3696, 0.7866], ["Sc", 0.1542, 0.9577, 0.89], ["O", 0.7655, 0.0286, 0.6204], ["Sc", 0.2837, 0.0665, 0.4922], ["O", 0.8438, 0.757, 0.6731], ["O", 0.5064, 0.2824, 0.6698], ["O", 0.3571, 0.2522, 0.4762], ["Sc", 0.9692, 0.022, 0.4859], ["O", 0.7567, 0.6151, 0.8244], ["Sc", 0.8136, 0.9123, 0.6672], ["O", 0.3256, 0.9528, 0.6707], ["Sc", 0.9966, 0.2527, 0.7003], ["O", 0.6537, 0.7674, 0.6234], ["O", 0.8919, 0.787, 0.4345], ["Sc", 0.4152, 0.589, 0.4949], ["O", 0.5974, 0.2687, 0.4633], ["O", 0.2306, 0.6523, 0.8814], ["O", 0.7647, 0.3835, 0.8096], ["O", 0.0118, 0.5768, 0.8042], ["Sc", 0.4151, 0.9964, 0.5922], ["Sc", 0.6669, 0.83, 0.7896], ["O", 0.1955, 0.361, 0.711], ["O", 0.8181, 0.4735, 0.6728], ["O", 0.0592, 0.4084, 0.4181], ["O", 0.703, 0.835, 0.3683], ["O", 0.6065, 0.1035, 0.8801], ["Mg", 0.2031, 0.8856, 0.3871], ["O", 0.5924, 0.6817, 0.4549], ["O", 0.2298, 0.5239, 0.7956], ["O", 0.7055, 0.6224, 0.3424], ["O", 0.227, 0.4163, 0.5125], ["Sc", 0.7843, 0.4017, 0.5048], ["O", 0.2713, 0.1432, 0.7201], ["O", 0.5027, 0.6273, 0.8438], ["Sc", 0.9608, 0.4167, 0.3504], ["Sc", 0.2318, 0.5496, 0.7125], ["O", 0.8274, 0.3468, 0.5791], ["O", 0.1495, 0.8128, 0.4626], ["Sc", 0.1848, 0.0934, 0.6064], ["Sc", 0.5702, 0.5332, 0.7976], ["O", 0.4848, 0.495, 0.5351], ["O", 0.6392, 0.6744, 0.7468], ["Sc", 0.5236, 0.6542, 0.6765], ["O", 0.3088, 0.8068, 0.3787], ["Sc", 0.4308, 0.1202, 0.7115], ["O", 0.0305, 0.7848, 0.3513], ["Sc", 0.5446, 0.6201, 0.3768], ["Sc", 0.8017, 0.0191, 0.3414], ["O", 0.4258, 0.6978, 0.7363], ["O", 0.974, 0.0763, 0.6927], ["O", 0.139, 0.5363, 0.3179], ["O", 0.5267, 0.0237, 0.7379], ["Mg", 0.4823, 0.3957, 0.6026], ["O", 0.2641, 0.6379, 0.4619], ["O", 0.8763, 0.8802, 0.7832], ["Sc", 0.8465, 0.7937, 0.3569], ["O", 0.8065, 0.2545, 0.4793], ["Sc", 0.8846, 0.4141, 0.7464], ["Sc", 0.8366, 0.6296, 0.6264], ["Sc", 0.0621, 0.7294, 0.5383], ["O", 0.6733, 0.0197, 0.5193], ["O", 0.4467, 0.7469, 0.5348], ["Sc", 0.1333, 0.8096, 0.6724], ["Sc", 0.3403, 0.8266, 0.4762], ["Sc", 0.6173, 0.8775, 0.577], ["O", 0.0427, 0.4602, 0.6996], ["O", 0.8533, 0.2153, 0.3591], ["O", 0.3073, 0.8132, 0.7842], ["O", 0.333, 0.561, 0.6369], ["O", 0.1268, 0.3317, 0.8747], ["Sc", 0.8723, 0.828, 0.8623], ["Sc", 0.3094, 0.6997, 0.5994], ["O", 0.4785, 0.8661, 0.63], ["O", 0.6494, 0.0122, 0.3067], ["O", 0.0977, 0.9502, 0.6566], ["Mg", 0.67, 0.9711, 0.8868], ["Sc", 0.131, 0.7757, 0.81], ["O", 0.0862, 0.1783, 0.4309], ["O", 0.9195, 0.9605, 0.3089], ["Sc", 0.9369, 0.2205, 0.4384], ["O", 0.2821, 0.2896, 0.6158], ["O", 0.698, 0.9285, 0.7215], ["Mg", 0.9712, 0.6688, 0.4266], ["Sc", 0.3724, 0.696, 0.8205], ["O", 0.1136, 0.0268, 0.5277], ["O", 0.5523, 0.0921, 0.3836], ["Sc", 0.674, 0.0685, 0.6851], ["Sc", 0.6716, 0.3169, 0.6326], ["Sc", 0.7652, 0.7019, 0.4945], ["Sc", 0.6036, 0.099, 0.4663], ["O", 0.2851, 0.9066, 0.8789], ["Sc", 0.4768, 0.2147, 0.3944], ["O", 0.1159, 0.1655, 0.7944], ["O", 0.4321, 0.1324, 0.7962], ["Mg", 0.2153, 0.3566, 0.7986], ["O", 0.0132, 0.2994, 0.6185], ["O", 0.2349, 0.706, 0.6753], ["Sc", 0.5429, 0.4009, 0.4864], ["Sc", 0.4011, 0.8478, 0.7094], ["O", 0.0011, 0.7588, 0.8729], ["O", 0.9788, 0.5608, 0.4955], ["O", 0.3564, 0.506, 0.4123], ["Sc", 0.2966, 0.1696, 0.8069], ["O", 0.8127, 0.241, 0.701], ["Sc", 0.2501, 0.3217, 0.4479], ["O", 0.4993, 0.487, 0.6727], ["Sc", 0.1108, 0.4986, 0.4921], ["O", 0.8372, 0.0314, 0.4235], ["O", 0.7332, 0.5258, 0.4628], ["Sc", 0.0077, 0.1492, 0.8607], ["O", 0.525, 0.8955, 0.4368], ["O", 0.2799, 0.1539, 0.8937], ["O", 0.5888, 0.1266, 0.6256], ["O", 0.1396, 0.5364, 0.5751], ["O", 0.1612, 0.9737, 0.8079], ["O", 0.8835, 0.7033, 0.5498], ["O", 0.9163, 0.4236, 0.8964], ["O", 0.449, 0.7045, 0.3444], ["O", 0.3333, 0.097, 0.5761], ["Sc", 0.8301, 0.1752, 0.5626], ["O", 0.0026, 0.9921, 0.8954], ["O", 0.4284, 0.0119, 0.5023], ["Sc", 0.4398, 0.9829, 0.8263], ["O", 0.8882, 0.5148, 0.379], ["O", 0.7871, 0.8743, 0.5147], ["O", 0.037, 0.7782, 0.742], ["Sc", 0.0681, 0.0046, 0.7396], ["O", 0.0174, 0.6628, 0.6195], ["Sc", 0.3474, 0.3287, 0.6993], ["Sc", 0.0839, 0.4681, 0.8532], ["Sc", 0.1995, 0.3949, 0.5977], ["Sc", 0.4934, 0.892, 0.3569], ["H", 0.031, 0.7345, 0.3207], ["H", 0.0065, 0.0098, 0.2986], ["H", 0.1564, 0.5594, 0.2794], ["H", 0.8111, 0.4083, 0.268], ["H", 0.5714, 0.1343, 0.9078], ["H", 0.5662, 0.687, 0.8701], ["H", 0.2564, 0.2108, 0.9102], ["H", 0.2396, 0.7301, 0.8966]]}, "definitions": "The barrier for holes is the channel's valence edge less the insulator's, and that for electrons is the insulator's conduction edge less the channel's. By our own rule, the glass's valence edge passes over one filled level for every 20 anions, which in oxides usually puts it 0.2 to 0.7 eV under the highest, and with nitrogen can put it further. Its conduction edge passes over up to as many empty levels that are spread over fewer than ten atoms.", "run_times": ["r²SCAN and HSE06 on the channel in our DFT code, 2 runs (3 to 12 atoms): 17 to 235 s each on 16 vCPUs (AMD EPYC, Intel Xeon).", "melt, quench and vibrations of the glass with PET-MAD, 6 runs (108 atoms): 917 to 2,908 s each on 4 vCPUs (AMD EPYC, Intel Xeon).", "r²SCAN relaxation of the glass in our DFT code, 6 runs (108 atoms): 104 to 347 s each on 16 vCPUs (AMD EPYC, Intel Xeon).", "levels of the glass in our DFT code, once with HSE06 and twice with dielectric-dependent PBE0, 6 runs (108 atoms): 238 to 462 s each on 16 vCPUs (AMD EPYC).", "melt and quench of the film with PET-MAD, 16 runs (159 atoms): 1,037 to 3,453 s each on 4 vCPUs (AMD EPYC, Intel Xeon).", "relaxation of the sheet on the film with PET-MAD and D3, 16 runs (195 atoms): 449 to 844 s each on 4 vCPUs (AMD EPYC).", "r²SCAN+rVV10 relaxation of the stack in our DFT code, 15 runs (195 atoms): 122 to 194 s each on 16 vCPUs (AMD EPYC).", "r²SCAN+rVV10 relaxation of the stack in our DFT code, with no result as it stopped with an error, 2 runs: 103 to 145 s each on 16 vCPUs (AMD EPYC)."]}